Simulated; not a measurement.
{"formula": "LaRhGa11", "space_group": "C2/m", "property": "electric field gradients and quadrupole couplings", "method": {"name": "r²SCAN", "program": "dft", "known_error": "In our tests on 74 crystals, 83 quadrupole couplings of various elements lay typically 10% from the measured ones, and within 25% four times in five, though small ones can be far off."}, "notes": ["The gradients are for atoms at rest. Vzz is the tensor's principal value of largest size. A coupling is the size of eQVzz/h, for the isotope's tabulated quadrupole moment Q (Stone, IAEA, INDC(NDS)-0833, 2021). A site's number counts its element's sites in the structure's order."], "caution": "Some of these results are doubtful; see the notes after them.", "values": {"sites": {"La": {"Vzz_1e21_V_per_m2": 6.98, "asymmetry": 0.5, "isotope": "139La", "quadrupole_coupling_size_MHz": 34.8, "highest_NQR_line_MHz": 7.26}, "Rh": {"Vzz_1e21_V_per_m2": 1.34, "asymmetry": 0.26}, "Ga1": {"Vzz_1e21_V_per_m2": -7.61, "asymmetry": 0.46, "Vzz_axis": "along a (towards a neighbouring Rh)", "isotope": "69Ga", "quadrupole_coupling_size_MHz": 31.5, "highest_NQR_line_MHz": 16.3}, "Ga2": {"Vzz_1e21_V_per_m2": 6.24, "asymmetry": 0.89, "Vzz_axis": "at 89° to its shortest bond (to Ga)", "isotope": "69Ga", "quadrupole_coupling_size_MHz": 25.8, "highest_NQR_line_MHz": 14.5}, "Ga3": {"Vzz_1e21_V_per_m2": -3.86, "asymmetry": 0.94, "Vzz_axis": "at 26° to its shortest bond (to Rh)", "isotope": "69Ga", "quadrupole_coupling_size_MHz": 16.0, "highest_NQR_line_MHz": 9.08}, "Ga4": {"Vzz_1e21_V_per_m2": -7.09, "asymmetry": 0.05, "Vzz_axis": "at 25° to its shortest bond (to Rh)", "isotope": "69Ga", "quadrupole_coupling_size_MHz": 29.3, "highest_NQR_line_MHz": 14.7}}}, "structure": {"cell": {"a": 5.161, "b": 12.209, "c": 7.849, "beta": 108.28}, "sites": [["La", "2a", 0, 0, 0], ["Rh", "2d", 0, 0.5, 0.5], ["Ga", "2c", 0, 0, 0.5], ["Ga", "4e", 0.25, 0.25, 0], ["Ga", "8j", 0.1224, 0.3885, 0.2389], ["Ga", "8j", 0.2027, 0.1747, 0.3682]], "relaxed_in": "r²SCAN", "starting_structure": "a calculated one from the Alexandria database"}, "ground_state": {"method": "r²SCAN", "program": "dft", "energy_above_hull_meV_per_atom": 134, "magnetic_order": "none"}, "notes_on_the_results": {"notes": ["By Löwdin's projections, Ga1's p orbital along the axis of Vzz holds 0.78 electrons, and the two across it 0.67 each on average; Ga2's p orbital along the axis of Vzz holds 0.56 electrons, and the two across it 0.69 each on average; Ga4's p orbital along the axis of Vzz holds 0.71 electrons, and the two across it 0.57 each on average. These counts move charge from anions to cations, so they compare only between sites with like neighbours, and to about 0.03 electron. In our tests an imbalance of under 0.2 electron followed the gradient poorly.", "At La and Rh, a coarser mesh of k-points may change the gradient by up to a quarter, or by 0.04 × 10²¹ V/m² where it is small.", "Where the asymmetry is near 1, Vzz's sign and axis say little."]}, "run_times": {"this_property": ["r²SCAN single point with electric field gradients, 2 runs (13 atoms): 26 s (375 k-points) and 49 s (882 k-points) on 16 vCPUs (Intel Xeon).", "r²SCAN single point (13 atoms, 375 k-points): 34 s on 16 vCPUs (Intel Xeon).", "Together these used 29 vCPU-minutes."]}}